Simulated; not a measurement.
{"defect": "a vacancy of Si", "passivant": "H", "place": "0.3 Å into the Si from interface 1, the upper (001) face of Si under HfO₂", "stack": "HfO₂ on Si(001)", "series": ["H at one Si vacancy (at Si98, a vacancy of Si) in a stack of HfO₂ on Si(001), by the number of passivating atoms"], "model": "The clean cell has 237 atoms and is 10.9 × 10.9 Å in the plane. It repeats 17 Å of Si and 14 Å of amorphous HfO₂, with no vacuum. The cell is a periodic stack of 17 Å of Si(001), at its own r²SCAN lattice in the plane, and 14 Å of amorphous HfO₂, of about 10.0 g/cm³. The channel's two faces have 24 Si–O and 4 Si–H bonds, and 2 Si–Si between their own atoms. The film has just enough oxygen to close every shell. The learned potentials NEP89 and PET-MAD melted the film and cooled it over about 160 ps, with restraints that kept the faces' chosen bonds, the layers and a small dipole, and kept it from crystallising. It was chosen from several such quenches for a clean gap and a weak field in the channel, in r²SCAN. r²SCAN made and undid 24 defects in it, to let it settle, and relaxed its atoms and its period. A real interface has many local structures, and this is only one model.", "method": "Plane-wave PAW DFT in our DFT code, with waves that fade out about a cutoff of 510 eV and end at 561, the one k-point (¼, ¼, ¼) and 0.01 eV of Gaussian smearing. The meta-GGA r²SCAN and the screened hybrid HSE06 each relaxed all the atoms, at a fixed lattice. The learned potential PET-MAD, which knows no charge, relaxed 114 starts of the bare defect and 46 with the passivant, and proposed their forms. Rough neutral single points, and then the relaxed states' orbitals, suggested which charges could be stable with the Fermi level between about -1.6 and 2.7 eV on HSE06's scale below. No charge past ±4 was tried, nor past ±2 in a cell that differs from the clean one only by an O atom or an added H. r²SCAN relaxed the likeliest forms, and any that were built by rule, with the charge +2, +1, 0, −1, −2, −3 or −4 when bare and +3, +2, +1, 0, −1, −2 or −3 with the passivant. In each charge that the bare defect or the passivated one held, it also relaxed any new form among the lowest two that another learned potential found from those forms and 32 or more distortions. For the bare and the passivated defect that search had two rounds, whose starts and forms are counted together, repeats included. The second had more and other distortions, and handed up to twice as many forms to r²SCAN. In the end, in the model of the images, one Gaussian and its dipole were replaced, unless that gave a lower energy, by three Gaussian charges of either sign, at the defect's centre and 4 Å above and below it, which add up to its own and are fitted to the far atoms' potential. The forms were then ranked again. HSE06 relaxed the lowest of them, and further starts. Each charge's lowest state was then solved again with a free spin and a search for lower electronic states. A charge counts only if it stays at the defect, and its periodic images are removed by this study's own solution of Komsa and Pasquarello's model for layered dielectrics. The single points are only of the charges that HSE06 holds. So small a cell can't show a shallow level. A layer's band edges are calculated apart, in the same functional on a k-mesh, and lined up by the potential at its inner atoms. They are the bulk material's, and lack a thin layer's confinement, though a monolayer's are those of the lone sheet. A crystal's have r²SCAN's shift from spin–orbit coupling, which nothing else has, and a glass's lie in the tails of its bands. No energy has vibrations or temperature.", "known_errors": "Against 10 measured activation energies of H₂'s reaction with dangling bonds and of the H's loss, with zero-point terms, HSE06 was 0.35 eV off on average (16% of their size). That missed our marks, but beat predicting no change between like cases. The others' mean misses were: HISS 0.36 eV (17%), r²SCAN 0.39 eV (18%). At the Si and Ge of a channel, its barriers counted from H₂ in the gas were on average 0.33 eV too low (21%), and its energies to free an H atom 0.48 eV too high (18%). Some of the measured barriers count from H₂ dissolved in the oxide, which could move that first error by 0.1 eV (6%) either way. Those are all in Si, SiGe, SiC or SiO₂, and no other material's, passivant's or step's energy was checked. r²SCAN's anharmonic X–H stretches were on average 2.6% from 12 measured ones, some of them on free surfaces. That failed our check, as it did no better between like cases than predicting no change. Against 10 measured levels of dangling bonds at Si and SiC under SiO₂, HSE06 was 0.58 eV off on average (28% of the gap). That failed our check, as it did no better between like cases than predicting no change. On Si its +1/0 levels were on average 0.31 eV too low (28%), and its 0/−1 levels 0.13 eV too high (12%). On SiC those of a C adatom over a second-layer C, which may not be the measured centre, were 2.01 eV too high (62%). Against 46 measured levels of main-group defects in bulk crystals, placed in the middle of such stacks' channels, HSE06 gave a value for 43, and was 0.13 eV off on average (7% of the gap). That missed our marks, but beat predicting no change between like cases. Against 24 measured levels of transition metals placed likewise, HSE06 was 0.18 eV off on average (13% of the gap). That passed our check. Against 9 measured levels in insulators, which are less surely assigned, HSE06 gave a value for 7, and was 0.54 eV off on average (8% of the insulator's calculated gap), mostly too low. That missed our marks, but beat predicting no change between like cases. Against 36 measured valence offsets at insulators, HSE06 was 0.73 eV off on average (36% of their size), mostly too low. That missed our marks, but beat predicting no change between like cases. HSE06's isotropic hyperfine couplings were a median of 22% from 9 measured ones. That missed our marks, but beat predicting no change between like cases. This stack's HSE06 barrier for holes from Si into amorphous HfO₂, as a mean over its interfaces, is 0.20 eV (8%) under the median of 6 laboratories' measurements, which span 0.6 eV. This stack's HSE06 barrier for electrons from the valence edge of Si into amorphous HfO₂, as a mean over its interfaces, is 0.07 eV (2%) under one laboratory's measurement. A 4×4 k-mesh moved r²SCAN's formation energies of seven defects by up to 0.03 eV (about 1%) in a stack on Si that is 12 Å wide, and a Si vacancy's by 0.18 eV (about 5%) in one of 11 Å. The search for forms had one round unless the method says two, and it can miss a lower one, above all in a glass. After one round, a harder search put some charge over 0.1 eV lower in r²SCAN in 18 of 70 random defects, by 0.55 eV on average (19% of those formation energies) and up to 1.3. After two, a third round did so in 8 of 50 others, by 0.47 eV on average (23% of those formation energies) and up to 1.0. A state with fewer than two unpaired electrons had our DFT code's light search for lower electronic states, and its standard one lowered none of 180 such states. In 139 defects, VASP's r²SCAN levels on the same structures differed by 0.02 eV on average (0.8% of the first layer's HSE06 gap). In 73 cases drawn at random, a wider search from another seed found a passivated form over 0.1 eV lower in r²SCAN for 21, by up to 3.44 eV (74% of its binding energy). In 69 cases, VASP's r²SCAN binding energy on the same structures differed by 0.03 eV on average (0.5%).", "notes": ["In HSE06's charge −1 the passivant has left the defect's own atoms, and bonds to Hf138 and Hf141.", "The lone interstitial: In HSE06's charge +1 it brings the new bonds Si36–H238 and Si43–H238. In HSE06's charge −1 it brings the new bond Si55–H238.", "At a level outside the gap of Si, one of the two charges would in time give its carrier to those bands. It stays at the defect here, since this thin cell's gap is wider or its own atoms hold it.", "Bare: In HSE06 these atoms have left their sites in the clean stack, by up to 2.8 Å: in charge 0, −1 and −2, O109. The energies and levels of such a charge include that rearrangement.", "With the passivant: In HSE06 these atoms have left their sites in the clean stack, by up to 2.8 Å: in charge +1 and 0, O105; in charge −1, O109. The energies and levels of such a charge include that rearrangement.", "Bare: In a separate study of the same states, a cell of twice the area moved HSE06's level 0/−1 by +0.12 eV (10% of the gap) and −2/−3 by -0.13 eV (12% of the gap). So the levels aren't converged to better than that."], "conventions": "Edges, levels and orbitals count from each functional's own valence edge of Si, where that layer comes nearest to the bare defect, though a lone interstitial inside that layer counts from the edge at its own place. A built-in field makes that edge vary with depth, which moves any energy that changes the charge. A binding energy is what it takes to remove the passivant, and a reaction energy is negative where passivation gives energy off. An energy at an edge or at mid-gap has the Fermi level there in Si, and each defect in its lowest held charge. Atoms keep their numbers in the clean stack, added ones follow those, and z runs across the layers. Each near atom is at its periodic image nearest the defect, so a bond may cross the cell's edge. An IAO charge is an atom's charge in our DFT code's intrinsic atomic orbitals.", "band_edges_eV": {"HSE06": {"Si": {"valence": 0.0, "conduction": 1.13}, "amorphous HfO₂": {"valence": -2.18, "conduction": 3.38}}, "HISS": {"Si": {"valence": 0.0, "conduction": 1.41}, "amorphous HfO₂": {"valence": -2.5, "conduction": 3.86}}, "TASK": {"Si": {"valence": 0.0, "conduction": 1.0}, "amorphous HfO₂": {"valence": -1.9, "conduction": 3.41}}, "r²SCAN": {"Si": {"valence": 0.0, "conduction": 0.76}, "amorphous HfO₂": {"valence": -1.66, "conduction": 2.78}}, "G₀W₀ from HSE06, in the bulk crystal, on HSE06's scale, with no like correction to the defect's levels": {"known_error": "G₀W₀'s edges aren't shown to be better than the hybrids'.", "Si": {"valence": -0.55, "conduction": 0.86}}}, "binding_energy_eV": {"against a free H atom": {"with both in charge 0": {"HSE06": 2.64, "HISS": 2.87, "r²SCAN": 2.7}, "with both in charge −1": {"HSE06": 3.34, "HISS": 3.46, "r²SCAN": 3.37}, "with both in charge −2": {"HSE06": 2.62, "HISS": 2.81, "r²SCAN": 2.69}, "with both in charge −3": {"HSE06": 2.92, "HISS": 3.07, "r²SCAN": 2.89}, "at the valence edge": {"HSE06": 3.47, "HISS": 3.74, "r²SCAN": 3.19}, "at mid-gap": {"HSE06": 2.91, "HISS": 3.03, "r²SCAN": 2.81}, "at the conduction edge": {"HSE06": 3.03, "HISS": 3.2, "r²SCAN": 3.04}}, "against interstitial H, as found at one place 7.9 Å into the Si": {"at the valence edge, where HSE06 gives that the charge +1": {"HSE06": 2.04, "r²SCAN": 1.91}, "at mid-gap, where HSE06 gives that the charge +1": {"HSE06": 2.04, "r²SCAN": 1.91}, "at the conduction edge, where HSE06 gives that the charge −1": {"HSE06": 2.08, "r²SCAN": 2.14}}}, "reaction_energy_at_mid-gap_eV": {"exchanging atoms with H₂ molecules": {"HSE06": -0.65, "HISS": -0.77, "r²SCAN": -0.48}}, "effect on the gap of Si": {"bare, it is neutral across the gap; with the passivant, it has a deep level in the gap": ["HSE06", "HISS", "r²SCAN"], "bare, it has a deep level in the gap; with the passivant, it has a deep level in the gap": ["TASK"]}, "lowest_held_charges_as_the_Fermi_level_rises_through_that_gap": {"bare": {"HSE06": ["0"], "HISS": ["0"], "TASK": ["0", "−2"], "r²SCAN": ["0"]}, "passivated": {"HSE06": ["+1", "−1"], "HISS": ["+1", "0", "−1"], "TASK": ["+1", "−1"], "r²SCAN": ["+1", "−1"]}}, "charge_transition_levels_eV": {"bare": {"0/−2": {"HSE06": 1.14, "HISS": 1.43, "TASK": 0.85, "r²SCAN": 0.83}, "−1/−2, which are never the lowest together in HSE06": {"HSE06": 0.84, "HISS": 1.2, "TASK": 0.69, "r²SCAN": 0.59}}, "passivated": {"+1/0, which are never the lowest together in HSE06": {"HSE06": 0.83, "HISS": 0.87, "TASK": 0.49, "r²SCAN": 0.49}, "+1/−1": {"HSE06": 0.79, "HISS": 0.97, "TASK": 0.34, "r²SCAN": 0.45}, "0/−1, which are never the lowest together in HSE06": {"HSE06": 0.74, "HISS": 1.08, "TASK": 0.2, "r²SCAN": 0.42}, "−1/−2, which are never the lowest together in HSE06": {"HSE06": 1.56, "HISS": 1.85, "TASK": 1.7, "r²SCAN": 1.26}, "−1/−3": {"HSE06": 1.51, "HISS": 1.75, "TASK": 1.35, "r²SCAN": 1.24}, "−2/−3, which are never the lowest together in HSE06": {"HSE06": 1.47, "HISS": 1.65, "TASK": 0.99, "r²SCAN": 1.21}}}, "agreement_of_the_functionals": {"spread_of_the_binding_energy_at_mid-gap": "0.22 eV, or 8% of HSE06's binding energy", "all_give_the_reaction_with_the_elements_one_sign": true}, "bare_at_mid-gap_in_HSE06": [{"charge": "0", "net_spin_moment_mu_B": 0, "atoms": [{"atom": "O109", "bonds_angstrom": {"Si101": 1.657, "Si90": 1.674}, "bond_angles_degrees": [136.1], "iao_charge": -0.9, "iao_charge_in_the_clean_stack": -0.85}, {"atom": "O105", "bonds_angstrom": {"Si103": 1.626, "Hf138": 2.084}, "bond_angles_degrees": [131.4], "iao_charge": -0.88, "iao_charge_in_the_clean_stack": -0.89}, {"atom": "Si90", "bonds_angstrom": {"O109": 1.674, "Si85": 2.377, "Si82": 2.377}, "bond_angles_degrees": [103.2, 107.9, 112.3], "iao_charge": 0.56, "iao_charge_in_the_clean_stack": -0.19}, {"atom": "Si89", "bonds_angstrom": {"Si84": 2.365, "Si81": 2.38, "Si99": 2.504}, "bond_angles_degrees": [86.9, 107.7, 109.3], "iao_charge": -0.14, "iao_charge_in_the_clean_stack": -0.16}, {"atom": "Si101", "bonds_angstrom": {"O112": 1.635, "O107": 1.642, "O109": 1.657, "Si95": 2.378}, "bond_angles_degrees": [104.0, 104.6, 105.5, 106.9, 112.3, 123.6], "iao_charge": 1.41, "iao_charge_in_the_clean_stack": 1.04}, {"atom": "Hf138", "bonds_angstrom": {"O177": 2.052, "O144": 2.063, "O105": 2.084, "O200": 2.196, "O214": 2.218, "O226": 2.221, "O189": 2.32}, "iao_charge": 1.54, "iao_charge_in_the_clean_stack": 1.54}, {"atom": "Hf141", "bonds_angstrom": {"O227": 1.957, "O145": 1.981, "O189": 1.984, "O164": 2.073, "O108": 2.153}, "iao_charge": 1.54, "iao_charge_in_the_clean_stack": 1.53}], "distances_across_the_defect_angstrom": {"O109–Si90": 1.67, "Si90–Si89": 2.78, "O109–O105": 3.44, "O105–Si90": 3.67, "O105–Si89": 3.81, "O109–Si89": 4.05}, "new_bonds_angstrom": {"Si90–O109": 1.67, "Si101–O109": 1.66}, "broken_bonds_angstrom": {"Si90–Si101": 3.09, "O109–Hf138": 4.26, "O109–Hf141": 4.31}, "largest_move_of_a_host_atom_angstrom": {"within 5 Å": 2.8, "beyond": 0.19}, "included_correction_for_periodic_images_eV": 0.0}], "passivated_in_HSE06": [{"charge": "+1", "net_spin_moment_mu_B": 0, "atoms": [{"atom": "H238", "bonds_angstrom": {"O105": 0.963}, "iao_charge": 0.38}, {"atom": "O109", "bonds_angstrom": {"Si101": 1.645, "Si90": 1.664}, "bond_angles_degrees": [138.5], "iao_charge": -0.89, "iao_charge_in_the_clean_stack": -0.85}, {"atom": "O105", "bonds_angstrom": {"H238": 0.963, "Hf141": 2.103, "Hf138": 2.284}, "bond_angles_degrees": [104.5, 119.8, 120.0], "iao_charge": -0.79, "iao_charge_in_the_clean_stack": -0.89}, {"atom": "Si90", "bonds_angstrom": {"O109": 1.664, "Si82": 2.378, "Si85": 2.382}, "bond_angles_degrees": [101.7, 109.1, 114.3], "iao_charge": 0.57, "iao_charge_in_the_clean_stack": -0.19}, {"atom": "Si89", "bonds_angstrom": {"Si84": 2.362, "Si81": 2.387, "Si99": 2.504}, "bond_angles_degrees": [88.8, 107.7, 110.5], "iao_charge": -0.18, "iao_charge_in_the_clean_stack": -0.16}, {"atom": "Si101", "bonds_angstrom": {"O112": 1.638, "O107": 1.644, "O109": 1.645, "Si95": 2.373}, "bond_angles_degrees": [103.4, 105.1, 105.8, 105.9, 115.8, 121.5], "iao_charge": 1.42, "iao_charge_in_the_clean_stack": 1.04}, {"atom": "Si103", "bonds_angstrom": {"O114": 1.636, "O115": 1.755, "Si93": 2.418, "Si92": 2.459}, "bond_angles_degrees": [90.4, 101.2, 103.5, 119.0, 120.9, 121.4], "iao_charge": 0.97, "iao_charge_in_the_clean_stack": 1.05}, {"atom": "Hf138", "bonds_angstrom": {"O200": 2.032, "O144": 2.04, "O177": 2.051, "O226": 2.17, "O214": 2.249, "O105": 2.284, "O189": 2.366}, "iao_charge": 1.53, "iao_charge_in_the_clean_stack": 1.54}], "distances_across_the_defect_angstrom": {"O109–Si90": 1.66, "Si90–Si89": 2.8, "O109–O105": 3.02, "O105–Si90": 3.47, "O105–Si89": 3.6, "O109–Si89": 4.07}, "new_bonds_angstrom": {"Si90–O109": 1.66, "Si101–O109": 1.64, "Si103–O115": 1.76, "O105–Hf141": 2.1, "O105–H238": 0.96}, "broken_bonds_angstrom": {"Si90–Si101": 3.09, "Si103–O105": 5.01, "O109–Hf138": 4.36, "O109–Hf141": 4.26}, "largest_move_of_a_host_atom_angstrom": {"within 5 Å": 2.84, "beyond": 0.34}, "included_correction_for_periodic_images_eV": 0.04, "near_atoms_angstrom": {"H238": [-0.12, 0.03, 1.34], "Si89": [-0.92, 0.65, -1.19], "Si90": [0.99, -1.4, -1.24], "O105": [0.11, -0.61, 2.02], "O109": [1.67, -2.25, 0.02], "Si99": [-1.99, 2.51, 0.11], "Si84": [0.21, 2.27, -2.49], "O110": [-2.43, 2.15, 1.61], "Si81": [-2.62, -0.42, -2.47], "Si85": [2.72, -0.26, -2.43], "Hf141": [-1.42, -1.75, 2.92], "Si82": [-0.07, -3.12, -2.48], "Hf138": [1.47, -0.02, 3.75], "Si92": [1.52, 3.64, -0.99], "O144": [0.04, 1.41, 4.02], "Si74": [1.46, 0.98, -3.95], "Si101": [3.04, -3.11, 0.33], "Si93": [4.2, 0.98, -0.97], "Si103": [3.38, 2.81, 0.39], "O226": [1.87, -2.13, 3.48], "Si73": [-1.39, -1.82, -3.9], "O114": [3.24, 2.66, 2.01], "O107": [4.16, -1.98, 0.74], "O189": [-0.39, -1.22, 4.57], "O177": [3.5, -0.17, 3.52], "O112": [2.64, -4.18, 1.51], "O214": [2.37, 1.88, 4.55], "O200": [1.57, -0.3, 5.76], "O115": [4.4, 4.23, 0.6], "Si95": [4.12, -4.38, -1.35]}}, {"charge": "0", "net_spin_moment_mu_B": 1, "atoms": [{"atom": "H238", "bonds_angstrom": {"Si89": 1.496}, "iao_charge": -0.05}, {"atom": "O109", "bonds_angstrom": {"Hf141": 1.937, "Hf138": 2.078}, "bond_angles_degrees": [108.2], "iao_charge": -0.79, "iao_charge_in_the_clean_stack": -0.85}, {"atom": "O105", "bonds_angstrom": {"Si103": 1.618, "Si92": 1.65}, "bond_angles_degrees": [145.7], "iao_charge": -0.9, "iao_charge_in_the_clean_stack": -0.89}, {"atom": "Si90", "bonds_angstrom": {"Si82": 2.351, "Si101": 2.356, "Si85": 2.373}, "bond_angles_degrees": [105.6, 111.1, 115.4], "iao_charge": -0.1, "iao_charge_in_the_clean_stack": -0.19}, {"atom": "Si89", "bonds_angstrom": {"H238": 1.496, "Si84": 2.34, "Si99": 2.355, "Si81": 2.364}, "bond_angles_degrees": [99.0, 108.2, 108.5, 109.1, 110.2, 121.1], "iao_charge": 0.04, "iao_charge_in_the_clean_stack": -0.16}, {"atom": "Si92", "bonds_angstrom": {"O105": 1.65, "Si100": 2.334, "Si84": 2.354, "Si87": 2.37}, "bond_angles_degrees": [97.8, 101.7, 106.5, 108.5, 116.0, 126.6], "iao_charge": 0.56, "iao_charge_in_the_clean_stack": -0.1}, {"atom": "Si103", "bonds_angstrom": {"O114": 1.613, "O105": 1.618, "O115": 1.73, "Si93": 2.398}, "bond_angles_degrees": [92.9, 101.4, 105.6, 108.2, 122.7, 124.7], "iao_charge": 1.36, "iao_charge_in_the_clean_stack": 1.05}, {"atom": "Hf138", "bonds_angstrom": {"O144": 2.041, "O109": 2.078, "O177": 2.086, "O200": 2.12, "O226": 2.148, "O189": 2.348, "O214": 2.401}, "iao_charge": 1.54, "iao_charge_in_the_clean_stack": 1.54}], "distances_across_the_defect_angstrom": {"O109–Si90": 3.54, "Si90–Si89": 3.97, "O109–Si89": 4.04, "O105–Si89": 4.16, "O109–O105": 4.74, "O105–Si90": 5.08}, "new_bonds_angstrom": {"Si89–H238": 1.5, "Si92–O105": 1.65, "Si103–O115": 1.73, "Hf148–O226": 2.66}, "broken_bonds_angstrom": {"Si92–Si103": 3.12, "O105–Hf138": 4.86}, "largest_move_of_a_host_atom_angstrom": {"within 5 Å": 2.47, "beyond": 0.31}, "hirshfeld_spins": {"Si90": 0.53}, "hyperfine_couplings_MHz": [{"atom": "Si90", "isotope": "Si-29", "isotropic": -282.7, "principal_values": [-419.0, -215.4, -213.8]}, {"atom": "Si76", "isotope": "Si-29", "isotropic": -31.2, "principal_values": [-41.3, -26.6, -25.7]}, {"atom": "Si95", "isotope": "Si-29", "isotropic": -25.5, "principal_values": [-35.8, -21.1, -19.6]}, {"atom": "H238", "isotope": "H-1", "isotropic": 15.0, "principal_values": [9.6, 10.8, 24.8]}], "localised_orbitals": [{"eV": -0.09, "spin": "up", "filling": 1.0, "share_on_the_near_atoms": 0.54, "largest_shares": {"Si90": 0.28, "Si95": 0.05, "Si101": 0.05}}, {"eV": 1.24, "spin": "down", "filling": 0.0, "share_on_the_near_atoms": 0.6, "largest_shares": {"Si90": 0.33, "Si101": 0.05}}], "included_correction_for_periodic_images_eV": -0.03}, {"charge": "−1", "net_spin_moment_mu_B": 0, "atoms": [{"atom": "H238", "bonds_angstrom": {"Hf141": 1.943, "Hf138": 2.195}, "bond_angles_degrees": [114.5], "iao_charge": -0.34}, {"atom": "O109", "bonds_angstrom": {"Si101": 1.651, "Si90": 1.664}, "bond_angles_degrees": [138.6], "iao_charge": -0.89, "iao_charge_in_the_clean_stack": -0.85}, {"atom": "O105", "bonds_angstrom": {"Si103": 1.61, "Hf138": 2.068}, "bond_angles_degrees": [137.6], "iao_charge": -0.87, "iao_charge_in_the_clean_stack": -0.89}, {"atom": "Si90", "bonds_angstrom": {"O109": 1.664, "Si85": 2.38, "Si82": 2.382}, "bond_angles_degrees": [102.0, 107.2, 112.0], "iao_charge": 0.58, "iao_charge_in_the_clean_stack": -0.19}, {"atom": "Si89", "bonds_angstrom": {"Si84": 2.364, "Si81": 2.383, "Si99": 2.501}, "bond_angles_degrees": [87.5, 106.9, 109.3], "iao_charge": -0.1, "iao_charge_in_the_clean_stack": -0.16}, {"atom": "Si101", "bonds_angstrom": {"O112": 1.631, "O107": 1.642, "O109": 1.651, "Si95": 2.38}, "bond_angles_degrees": [103.3, 105.1, 106.2, 106.3, 113.4, 122.9], "iao_charge": 1.42, "iao_charge_in_the_clean_stack": 1.04}, {"atom": "Hf138", "bonds_angstrom": {"O144": 2.032, "O105": 2.068, "O177": 2.084, "O226": 2.182, "H238": 2.195, "O200": 2.291, "O214": 2.34, "O189": 2.618}, "iao_charge": 1.51, "iao_charge_in_the_clean_stack": 1.54}, {"atom": "Hf141", "bonds_angstrom": {"H238": 1.943, "O227": 1.968, "O189": 1.983, "O164": 2.083, "O145": 2.189, "O108": 2.199}, "iao_charge": 1.47, "iao_charge_in_the_clean_stack": 1.53}], "distances_across_the_defect_angstrom": {"O109–Si90": 1.66, "Si90–Si89": 2.75, "O109–O105": 3.47, "O105–Si90": 3.65, "O105–Si89": 3.78, "O109–Si89": 4.03}, "new_bonds_angstrom": {"Si90–O109": 1.66, "Si101–O109": 1.65, "Hf138–H238": 2.19, "Hf141–H238": 1.94}, "broken_bonds_angstrom": {"Si90–Si101": 3.1, "O109–Hf138": 4.09, "O109–Hf141": 4.24}, "largest_move_of_a_host_atom_angstrom": {"within 5 Å": 2.82, "beyond": 0.15}, "included_correction_for_periodic_images_eV": 0.02}, {"charge": "−2", "net_spin_moment_mu_B": 1, "atoms": [{"atom": "H238", "bonds_angstrom": {"O109": 0.972}, "iao_charge": 0.38}, {"atom": "O109", "bonds_angstrom": {"H238": 0.972, "Hf141": 2.003, "Hf138": 2.264}, "bond_angles_degrees": [110.6, 111.5, 134.3], "iao_charge": -0.74, "iao_charge_in_the_clean_stack": -0.85}, {"atom": "O105", "bonds_angstrom": {"Si103": 1.607, "Hf138": 2.057}, "bond_angles_degrees": [141.6], "iao_charge": -0.87, "iao_charge_in_the_clean_stack": -0.89}, {"atom": "Si90", "bonds_angstrom": {"Si82": 2.351, "Si85": 2.371, "Si101": 2.392}, "bond_angles_degrees": [100.7, 107.9, 109.6], "iao_charge": -0.23, "iao_charge_in_the_clean_stack": -0.19}, {"atom": "Si89", "bonds_angstrom": {"Si84": 2.342, "Si81": 2.364, "Si99": 2.371}, "bond_angles_degrees": [91.7, 107.7, 112.5], "iao_charge": -0.28, "iao_charge_in_the_clean_stack": -0.16}, {"atom": "O123", "bonds_angstrom": {"Si5": 1.636, "Hf169": 2.084}, "bond_angles_degrees": [135.9], "iao_charge": -0.88, "iao_charge_in_the_clean_stack": -0.88}, {"atom": "Hf211", "bonds_angstrom": {"O181": 1.99, "O184": 1.993, "O131": 2.046, "O175": 2.05, "O202": 2.091}, "iao_charge": 1.53, "iao_charge_in_the_clean_stack": 1.56}], "distances_across_the_defect_angstrom": {"O109–O105": 2.55, "O109–Si90": 3.34, "O109–Si89": 3.52, "Si90–Si89": 3.56, "O105–Si90": 3.77, "O105–Si89": 3.84}, "new_bonds_angstrom": {"O109–H238": 0.97}, "broken_bonds_angstrom": {"O123–Hf211": 2.9}, "largest_move_of_a_host_atom_angstrom": {"within 5 Å": 0.57, "beyond": 0.29}, "hirshfeld_spins": {"Si90": 0.32, "Si89": 0.2, "Si101": 0.06, "Si99": 0.05}, "hyperfine_couplings_MHz": [{"atom": "Si90", "isotope": "Si-29", "isotropic": -339.9, "principal_values": [-419.3, -301.7, -298.6]}, {"atom": "Si89", "isotope": "Si-29", "isotropic": -288.6, "principal_values": [-335.0, -266.9, -264.0]}, {"atom": "Si95", "isotope": "Si-29", "isotropic": -15.6, "principal_values": [-30.2, -8.8, -7.9]}, {"atom": "Si99", "isotope": "Si-29", "isotropic": -14.4, "principal_values": [-27.9, -7.9, -7.3]}], "localised_orbitals": [{"eV": 0.07, "spin": "down", "filling": 1.0, "share_on_the_near_atoms": 0.48, "largest_shares": {"Si89": 0.17, "Si90": 0.13, "H238": 0.07, "Si81": 0.04}}, {"eV": 0.98, "spin": "up", "filling": 1.0, "share_on_the_near_atoms": 0.6, "largest_shares": {"Si90": 0.21, "Si89": 0.19, "Si99": 0.05, "Si101": 0.05}}], "included_correction_for_periodic_images_eV": 0.2}, {"charge": "−3", "net_spin_moment_mu_B": 0, "atoms": [{"atom": "H238", "bonds_angstrom": {"Si90": 1.476}, "iao_charge": -0.01}, {"atom": "O109", "bonds_angstrom": {"Hf141": 1.888, "Hf138": 2.047}, "bond_angles_degrees": [116.9], "iao_charge": -0.73, "iao_charge_in_the_clean_stack": -0.85}, {"atom": "O105", "bonds_angstrom": {"Si103": 1.597, "Hf138": 2.035}, "bond_angles_degrees": [144.4], "iao_charge": -0.85, "iao_charge_in_the_clean_stack": -0.89}, {"atom": "Si90", "bonds_angstrom": {"H238": 1.476, "Si82": 2.355, "Si101": 2.358, "Si85": 2.38}, "bond_angles_degrees": [104.9, 107.3, 108.6, 110.3, 110.5, 115.0], "iao_charge": 0.0, "iao_charge_in_the_clean_stack": -0.19}, {"atom": "Si89", "bonds_angstrom": {"Si84": 2.334, "Si99": 2.336, "Si81": 2.355}, "bond_angles_degrees": [91.0, 105.2, 111.1], "iao_charge": -0.33, "iao_charge_in_the_clean_stack": -0.16}, {"atom": "O116", "bonds_angstrom": {"Si5": 1.643, "Si8": 1.662}, "bond_angles_degrees": [157.9], "iao_charge": -0.91, "iao_charge_in_the_clean_stack": -0.88}, {"atom": "Hf153", "bonds_angstrom": {"O181": 1.955, "O152": 2.025, "O126": 2.052, "O204": 2.055, "O133": 2.221, "O230": 2.721}, "iao_charge": 1.57, "iao_charge_in_the_clean_stack": 1.58}, {"atom": "O123", "bonds_angstrom": {"Si5": 1.628, "Hf169": 2.08}, "bond_angles_degrees": [135.7], "iao_charge": -0.88, "iao_charge_in_the_clean_stack": -0.88}], "distances_across_the_defect_angstrom": {"O109–O105": 2.65, "O109–Si90": 3.48, "O109–Si89": 3.68, "Si90–Si89": 3.76, "O105–Si89": 3.8, "O105–Si90": 3.86}, "new_bonds_angstrom": {"Si90–H238": 1.48, "Hf135–O191": 2.6, "Hf148–O226": 2.59}, "broken_bonds_angstrom": {"O116–Hf153": 2.83, "O123–Hf211": 2.92, "Hf148–O162": 2.85, "O158–Hf215": 3.03}, "largest_move_of_a_host_atom_angstrom": {"within 5 Å": 0.52, "beyond": 0.34}, "localised_orbitals": [{"eV": 0.92, "spin": "both", "filling": 1.0, "share_on_the_near_atoms": 0.59, "largest_shares": {"Si89": 0.36, "Si99": 0.07, "Si81": 0.06, "H238": 0.06}}], "included_correction_for_periodic_images_eV": 0.4}], "hydrogen's_vibrations_in_r²SCAN": {"charge": "+1", "stretches_with_only_that_bond's_atoms_moving_per_cm": [{"bond": "O105–H238", "length_angstrom": 0.968, "with_H": {"harmonic": 3708, "anharmonic_fundamental": 3516}, "with_D": {"harmonic": 2699, "anharmonic_fundamental": 2598}}], "harmonic_modes_of_its_H_with_all_other_atoms_held_per_cm": [342, 821, 3598], "their_zero_point_energy_eV": {"H": 0.295, "D": 0.209}}, "higher_forms_with_the_passivant": {"charge +1": {"HSE06": [{"eV_higher": 0.09, "net_spin_moment_mu_B": 0, "new_bonds_angstrom": {"Si89–O109": 1.72, "Si90–O109": 1.72, "Si103–O115": 1.76, "O105–Hf141": 2.08, "O105–H238": 0.98}, "broken_bonds_angstrom": {"Si103–O105": 5.08, "O109–Hf138": 4.57, "O109–Hf141": 4.07, "O112–Hf154": 2.89}}], "r²SCAN": [{"eV_higher": 0.17, "net_spin_moment_mu_B": 0, "new_bonds_angstrom": {"Si89–O109": 1.72, "Si90–O109": 1.73, "Si103–O115": 1.76, "O105–Hf141": 2.08, "O105–H238": 0.98}, "broken_bonds_angstrom": {"Si103–O105": 5.07, "O109–Hf138": 4.56, "O109–Hf141": 4.06}}, {"eV_higher": 0.5, "net_spin_moment_mu_B": 0, "new_bonds_angstrom": {"Si89–H238": 1.51, "Si92–O105": 1.65, "Si103–O115": 1.73}, "broken_bonds_angstrom": {"Si92–Si103": 3.12, "O105–Hf138": 4.84}}, {"eV_higher": 0.6, "net_spin_moment_mu_B": 0, "new_bonds_angstrom": {"Si90–O109": 1.67, "Si101–O109": 1.66, "O105–H238": 0.97}, "broken_bonds_angstrom": {"Si90–Si101": 3.07, "O109–Hf138": 4.34, "O109–Hf141": 4.34}}, {"eV_higher": 0.76, "net_spin_moment_mu_B": 0, "new_bonds_angstrom": {"Si89–O109": 1.75, "Si90–O109": 1.75, "O105–H238": 0.99}, "broken_bonds_angstrom": {"O109–Hf138": 4.45, "O109–Hf141": 4.01}}, {"eV_higher": 0.86, "net_spin_moment_mu_B": 0, "new_bonds_angstrom": {"Si90–O109": 1.69, "Si101–O109": 1.67, "O226–H238": 0.97}, "broken_bonds_angstrom": {"Si90–Si101": 3.11, "O109–Hf138": 4.38, "O109–Hf141": 4.33}}, {"eV_higher": 1.17, "net_spin_moment_mu_B": 0, "new_bonds_angstrom": {"Si90–O109": 1.67, "Si101–O109": 1.66, "O110–H238": 0.98}, "broken_bonds_angstrom": {"Si90–Si101": 3.08, "O109–Hf138": 4.24, "O109–Hf141": 4.32}}, {"eV_higher": 1.21, "net_spin_moment_mu_B": 0, "new_bonds_angstrom": {"Si89–O109": 1.69, "Si90–O109": 1.63, "Si90–H238": 1.67, "Si101–H238": 1.69, "Si103–O115": 1.75, "O105–Hf141": 1.94}, "broken_bonds_angstrom": {"Si90–Si101": 3.22, "Si103–O105": 5.08, "O109–Hf138": 4.63, "O109–Hf141": 4.07}}, {"eV_higher": 1.44, "net_spin_moment_mu_B": 0, "new_bonds_angstrom": {"Si89–O109": 1.7, "O109–H238": 1.0}, "broken_bonds_angstrom": {"O109–Hf138": 4.0, "O109–Hf141": 3.21}}, {"eV_higher": 1.48, "net_spin_moment_mu_B": 0, "new_bonds_angstrom": {"Si90–O109": 1.83, "Si101–O109": 1.83, "O109–H238": 1.03}, "broken_bonds_angstrom": {"Si90–Si101": 3.27, "O109–Hf138": 3.93, "O109–Hf141": 4.27}}]}, "charge 0": {"HSE06": [{"eV_higher": 0.29, "net_spin_moment_mu_B": 1, "new_bonds_angstrom": {"Si90–O109": 1.67, "Si101–O109": 1.63, "Si103–O115": 1.76, "O105–Hf141": 2.09, "O105–H238": 0.97}, "broken_bonds_angstrom": {"Si90–Si101": 3.09, "Si103–O105": 5.02, "O109–Hf138": 4.37, "O109–Hf141": 4.25}}], "r²SCAN": [{"eV_higher": 0.35, "net_spin_moment_mu_B": 1, "new_bonds_angstrom": {"Si90–O109": 1.67, "Si101–O109": 1.63, "Si103–O115": 1.77, "O105–Hf141": 2.09, "O105–H238": 0.98}, "broken_bonds_angstrom": {"Si90–Si101": 3.08, "Si103–O105": 5.01, "O109–Hf138": 4.34, "O109–Hf141": 4.24}}, {"eV_higher": 0.5, "net_spin_moment_mu_B": 1, "new_bonds_angstrom": {"Si89–O109": 1.73, "Si90–O109": 1.74, "Si103–O115": 1.76, "O105–Hf141": 2.07, "O105–H238": 0.99}, "broken_bonds_angstrom": {"Si103–O105": 5.08, "O109–Hf138": 4.49, "O109–Hf141": 4.01}}, {"eV_higher": 0.97, "net_spin_moment_mu_B": 1, "new_bonds_angstrom": {"Si90–O109": 1.71, "O109–H238": 1.0}, "broken_bonds_angstrom": {"O109–Hf138": 3.71, "O109–Hf141": 3.09}}, {"eV_higher": 1.0, "net_spin_moment_mu_B": 1, "new_bonds_angstrom": {"O109–H238": 0.97}}]}, "charge −1": {"HSE06": [{"eV_higher": 0.05, "net_spin_moment_mu_B": 0, "new_bonds_angstrom": {"Si89–H238": 1.49, "Si90–O109": 1.66}, "broken_bonds_angstrom": {"O109–Hf138": 3.62}}], "r²SCAN": [{"eV_higher": 0.05, "net_spin_moment_mu_B": 0, "new_bonds_angstrom": {"Si89–H238": 1.49, "Si90–O109": 1.67}, "broken_bonds_angstrom": {"O109–Hf138": 3.58}}, {"eV_higher": 0.34, "net_spin_moment_mu_B": 0, "new_bonds_angstrom": {"O109–H238": 0.97}}, {"eV_higher": 0.43, "net_spin_moment_mu_B": 0, "new_bonds_angstrom": {"Si89–H238": 1.48, "Si92–O105": 1.65, "Si103–O115": 1.74, "Hf148–O226": 2.73}, "broken_bonds_angstrom": {"Si92–Si103": 3.12, "O105–Hf138": 4.84}}, {"eV_higher": 0.63, "net_spin_moment_mu_B": 0, "new_bonds_angstrom": {"Si90–O109": 1.7, "O144–H238": 0.97}, "broken_bonds_angstrom": {"O109–Hf138": 3.5, "O144–Hf171": 3.0, "Hf148–O162": 3.02, "Hf148–O189": 3.27, "Hf166–O178": 2.9}}, {"eV_higher": 0.71, "net_spin_moment_mu_B": 0, "new_bonds_angstrom": {"O105–H238": 0.98, "Hf148–O226": 2.61}}, {"eV_higher": 0.83, "net_spin_moment_mu_B": 0, "new_bonds_angstrom": {"Si90–O109": 1.7, "O105–H238": 0.98}, "broken_bonds_angstrom": {"O109–Hf138": 3.54}}, {"eV_higher": 0.91, "net_spin_moment_mu_B": 0, "new_bonds_angstrom": {"Si89–H238": 1.51}}, {"eV_higher": 0.95, "net_spin_moment_mu_B": 0, "new_bonds_angstrom": {"Si89–O109": 1.76, "O109–H238": 1.05}, "broken_bonds_angstrom": {"O109–Hf138": 3.91}}, {"eV_higher": 1.02, "net_spin_moment_mu_B": 0, "new_bonds_angstrom": {"Si90–H238": 1.51}}, {"eV_higher": 1.44, "net_spin_moment_mu_B": 0, "new_bonds_angstrom": {"Si90–O109": 1.69, "O226–H238": 0.98}, "broken_bonds_angstrom": {"O109–Hf138": 3.64}}]}, "charge −2": {"HSE06": [{"eV_higher": 0.08, "net_spin_moment_mu_B": 1, "new_bonds_angstrom": {"Si89–H238": 1.49, "Hf148–O226": 2.6}, "broken_bonds_angstrom": {"Hf148–O162": 2.85, "O158–Hf215": 3.05}}], "r²SCAN": [{"eV_higher": 0.05, "net_spin_moment_mu_B": 1, "new_bonds_angstrom": {"Si89–H238": 1.49, "Hf148–O226": 2.73}}, {"eV_higher": 0.11, "net_spin_moment_mu_B": 1, "new_bonds_angstrom": {"Si90–H238": 1.49}}, {"eV_higher": 0.4, "net_spin_moment_mu_B": 1, "new_bonds_angstrom": {"O105–H238": 0.98, "Hf148–O226": 2.65}}, {"eV_higher": 0.56, "net_spin_moment_mu_B": 1, "new_bonds_angstrom": {"O144–H238": 0.97}, "broken_bonds_angstrom": {"Hf138–O189": 2.9, "O158–Hf215": 2.95}}]}, "charge −3": {"HSE06": [{"eV_higher": 0.21, "net_spin_moment_mu_B": 0, "new_bonds_angstrom": {"O109–H238": 0.98}, "broken_bonds_angstrom": {"O123–Hf211": 2.99}}], "r²SCAN": [{"eV_higher": 0.34, "net_spin_moment_mu_B": 0, "new_bonds_angstrom": {"O109–H238": 0.98}}, {"eV_higher": 0.73, "net_spin_moment_mu_B": 0, "new_bonds_angstrom": {"O105–H238": 0.98, "Hf148–O226": 2.68}}]}}, "charges_tried_and_not_held_with_the_passivant": {"r²SCAN": {"+3": "a hole lay in the stack's own filled states, wholly or in part", "+2": "a hole lay in the stack's own filled states, wholly or in part"}}, "run_times": ["r²SCAN relaxation in our DFT code, 67 runs (236 to 238 atoms): 115 to 1,205 s each on 16 vCPUs (AMD EPYC, AMD EPYC 9755, Intel Xeon, Intel Xeon Platinum 8259CL).", "search of the defect's forms with the learned potential PET-MAD, 6 runs (236 to 238 atoms): 238 to 693 s each on 16 vCPUs (AMD EPYC, Intel Xeon).", "r²SCAN single point with a search for lower states in our DFT code, 8 runs (236 to 238 atoms): 243 to 1,078 s each on 16 vCPUs (AMD EPYC, Intel Xeon).", "r²SCAN rough single points on the proposed forms in our DFT code, 17 runs (236 to 238 atoms): 33 to 227 s each on 16 vCPUs (AMD EPYC, AMD EPYC 9755, Intel Xeon).", "relaxations with a learned potential, and not DFT, 25 runs (236 to 238 atoms): 5 to 14 s each on one shared H100.", "HSE06 relaxation in our DFT code, 6 runs (236 to 237 atoms): 712 to 1,678 s each on 16 vCPUs (AMD EPYC, Intel Xeon).", "HSE06 single point with a search for lower states in our DFT code (237 atoms): 1,194 s on 32 vCPUs (AMD EPYC).", "HSE06 relaxation in our DFT code, 3 runs (236 atoms): 2,100 to 2,458 s each on 32 vCPUs (AMD EPYC 9755, Intel Xeon).", "HSE06 single point with a search for lower states in our DFT code, 9 runs (236 to 237 atoms): 54 to 67 s each on one H100.", "r²SCAN relaxation in our DFT code, 63 runs (237 atoms): 13 to 36 s each on one H100.", "r²SCAN single point with a search for lower states in our DFT code, 8 runs (237 atoms): 16 to 42 s each on one H100.", "HSE06 relaxation in our DFT code, 10 runs (237 atoms): 23 to 66 s each on one H100.", "HISS single point with a search for lower states in our DFT code, 9 runs (236 to 237 atoms): 68 to 94 s each on one H100.", "HISS single point with a search for lower states in our DFT code (237 atoms): 1,365 s on 32 vCPUs (AMD EPYC).", "TASK single point with a search for lower states in our DFT code, 9 runs (236 to 237 atoms): 16 to 30 s each on one H100.", "TASK single point with a search for lower states in our DFT code (237 atoms): 240 s on 16 vCPUs (AMD EPYC).", "r²SCAN displacements of hydrogen in our DFT code (237 atoms): 1,103 s on 16 vCPUs (AMD EPYC 9755).", "HSE06 relaxation in our DFT code, 6 runs (238 atoms): 20 to 39 s each on one H200.", "HSE06 single point with a search for lower states in our DFT code, 3 runs (238 atoms): 57 to 67 s each on one H200."]}